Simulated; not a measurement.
{"formula": "TlLaBr4", "space_group": "C2/c", "property": "effective masses", "method": {"name": "r²SCAN+rVV10 without spin–orbit coupling or phonons, as the bare bands' conductivity masses, averaged over each edge's carriers at 300 K", "program": "The DFT code and BoltzTraP2 26.3.1"}, "notes": ["A carrier's mass is the harmonic mean over directions.", "The distance to the next band is the least at one k-point, among the states within 0.1 eV of the edge.", "A density-of-states mass gives the effective density of states at 300 K, and can lie under the conductivity mass where a band isn't parabolic.", "Spin–orbit coupling on its heavy atoms can change the masses markedly.", "Values are capped at 50 mₑ. A heavier mass is only rough, and the interpolation's noise can make it far too light.", "Coordinates of k are in the reciprocal axes of the conventional cell.", "The remaining notes are on the crystal's structure and ground state.", "Without spin–orbit coupling, the gap in r²SCAN+rVV10 of a halide of Tl or Pb is typically about 10% too narrow."], "caution": "Some of these results are doubtful; see the notes after them.", "structure": {"cell": {"a": 7.986, "b": 18.989, "c": 6.878, "beta": 113.22}, "sites": [["Tl", "4e", 0, 0.1891, 0.25], ["La", "4e", 0, 0.4259, 0.25], ["Br", "8f", 0.2248, 0.4524, 0.7], ["Br", "8f", 0.2483, 0.32, 0.2276]], "relaxed_in": "r²SCAN+rVV10", "starting_structure": "a calculated one from the Alexandria database"}, "values": {"electron_mass_mₑ": 20, "electron_masses_by_direction_mₑ": {"at 5° from c": 8.7, "at 5° from the normal to the bc plane": "over 50", "along b": "over 50"}, "electron_density_of_states_mass_mₑ": 15, "effective_density_of_conduction_states_at_300_K_per_cm3": 1.5e+21, "conduction_bottom_at": "near k = (0.08, 0.08, 0.39)", "distance_to_the_next_conduction_band_eV": 0.0, "hole_mass_mₑ": 3.9, "hole_masses_by_direction_mₑ": {"along [101]": 3.0, "along b": 3.4, "at 10° from [10−1]": 7.9}, "hole_density_of_states_mass_mₑ": 7.0, "effective_density_of_valence_states_at_300_K_per_cm3": 4.6e+20, "valence_top_at": "near k = (0.51, 1, −0.25)", "distance_to_the_next_valence_band_eV": 0.0}, "ground_state": {"method": "r²SCAN+rVV10", "program": "dft", "energy_above_hull_meV_per_atom": 123, "magnetic_order": "none"}, "notes_on_the_results": {"notes": ["Electrons, whose edge lies at a point near k = (0.08, 0.08, 0.39): 8.65 mₑ at 5° from c, 52 at 5° from the normal to the bc plane and 85 along b, with a harmonic mean of 20.4. Their density-of-states mass, with all bands and valleys, is 15.0 mₑ. At the edge's own wavevector, the next band lies 0.05 eV higher. Among the states within 0.1 eV of the edge, that vertical distance falls to zero.", "HSE06 puts the conduction bottom at zone-boundary point k = (0.5, 0.5, −0.5), so the electrons' masses may differ from these."], "on_the_method": {"known_error": "We have no test on bands as narrow as its electrons' and holes', whose masses depend strongly on the functional, and whose real carriers often hop as small polarons."}}, "run_times": {"this_property": ["r²SCAN+rVV10 single point with band energies, 5 runs (12 atoms, 20 k-points): from 7 s (bands at 39 k-points) to 28 s (bands at 320 k-points) on 16 vCPUs (Intel Xeon), summing to 1.7 min.", "r²SCAN+rVV10 single point with band energies (12 atoms, 20 k-points, bands at 2 k-points): 11 s on 4 vCPUs (Intel Xeon).", "BoltzTraP2, band interpolation and Boltzmann transport (12 atoms, 17 bands, 484 irreducible k-points): 8 s on 4 vCPUs (Intel Xeon).", "Together these used 28 vCPU-minutes."]}}